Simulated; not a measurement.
{"formula": "MnSe", "space_group": "Fm-3m", "property": "magnetocrystalline anisotropy and orbital moments", "method": {"name": "r²SCAN with spin–orbit coupling, in the projected form, by second variation", "program": "dft", "known_error": "On insulators with first-row d³ or high-spin d⁵ ions in our tests, it missed the measured anisotropy by up to 0.35 meV per magnetic atom. On eight of those in the DFT code, second variation missed by up to 0.13 meV, which was half of that crystal's measured value, and gave the wrong sign for one with a tiny anisotropy. r²SCAN has no unique form for spins that can tilt. On 60 random magnets with small cells, in the DFT code but with older PAW data and coarser k-meshes, the spin–orbit part in its multicollinear form, which we trust less, differed from the projected form's by a median of 21%, and had the other sign for 6. In the projected form, second variation came within 10% of self-consistent runs for 56 of the 58 of those that had both."}, "notes": ["In the calculated order, spins are opposed in half of the Mn–Mn pairs at 3.83 Å and in all at 5.42 Å. The real crystal's pattern can be another.", "The anisotropy is for 0 K, and includes the dipolar energy. We haven't tested the orbital moments against measurements.", "The remaining notes are on the crystal's structure and ground state.", "A real form can lie above another if it is made at high pressure or temperature. DFT can also misrank two forms, as r²SCAN puts rutile above anatase, and hcp Co above bcc.", "The competing phase MnSe in space group F-43m has its ions in tetrahedra, and isn't the usual form, which is rock salt.", "r²SCAN can choose the wrong magnetic order, or give one to a crystal that really has none."], "caution": "The crystal's structure or ground state is in some doubt; see the notes after the results.", "structure": {"cell": {"a": 5.423}, "sites": [["Mn", "4a", 0, 0, 0], ["Se", "4b", 0.5, 0.5, 0.5]], "relaxed_in": "r²SCAN", "starting_structure": "a measured one from the Crystallography Open Database"}, "values": {"anisotropy_constant_MJ_per_m3": -0.62, "anisotropy_energy_meV_per_magnetic_atom": -0.15, "easy_plane_at_right_angles_to": "[1 1 −1]", "direction_is_clear_of_the_known_error": false, "orbital_moments_μB": {"spins along [1 1 −1]": {"Mn": 0.013}, "spins along [1 −1 0]": {"Mn": 0.013}}}, "ground_state": {"method": "r²SCAN", "program": "dft", "energy_above_hull_meV_per_atom": 40, "magnetic_order": "antiferromagnetic"}, "notes_on_the_results": {"notes": ["Spin–orbit coupling is added to the collinear state by second variation. In r²SCAN the spin moments within atomic spheres are Mn ±4.37 μB. Without spin–orbit coupling, and on a rough k-mesh, the gap is about 1.7 eV.", "The spins come out lying in the plane at right angles to [1 1 −1]. Along [1 1 −1] they cost 0.153 meV per magnetic atom more, so K = −0.62 MJ/m³, to within about 0.01 from the k-points and their smearing. In our tests on insulators semilocal functionals have missed by as much as this K, so which direction is easiest is in some doubt. The order has less symmetry than the crystal, and this is for the domain whose spins are reversed by the shortest step along [110] and kept by that along [011].", "In meV per magnetic atom, the energy along [1 −1 0] less that along [1 1 −1] is made of −0.008 from spin–orbit coupling in second variation and −0.145 from the dipolar fields between the atoms (without a sample's shape). Half the change in each element's spin–orbit energy is Mn +0.003, Se −0.011. That splits what two elements cause together equally between them, and would add up to the first part if second order were exact.", "Orbital moments are means over a site's atoms, projected on orthogonalised (Löwdin) atomic orbitals, in second variation, and positive where parallel to the atom's spin.", "The dipolar part is summed over the spin density of the run without spin–orbit coupling. It leaves out each atom's field on itself, taking an atom to be all the points that lie nearest to it.", "In its projected form, r²SCAN sees the spin density only along the direction that is being tested, so a tilt of the spins away from that direction has no exchange field.", "The finest k-mesh has 864 points, with a smearing of 0.05 eV. The directions are compared by their free energies at that smearing. The PAW data and the cutoff, of 528 eV, are the defaults of the DFT code.", "The remaining notes are on the crystal's structure and ground state.", "The crystal lies 40 meV per atom above another structure of this formula, a measured one (COD 1010117) in space group F-43m.", "Without a U, the gap in r²SCAN of a compound with moments on an open d shell can be several times too narrow."]}, "run_times": {"this_property": ["r²SCAN single point (4 atoms, 108 k-points, spin-polarised): 18 s on 4 vCPUs (Intel Xeon).", "NumPy and SciPy, dipolar sum over the spin density: 5 s on 4 vCPUs (Intel Xeon).", "r²SCAN single point with force-theorem magnetic anisotropy, continued from the converged state (4 atoms, 108 k-points, 864-point k-mesh for the non-self-consistent bands, spin-polarised): 52 s on 4 vCPUs (Intel Xeon).", "Together these used 5.0 vCPU-minutes."]}}